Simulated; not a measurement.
{"material": "amorphous Nb₀.₇Al₀.₃O₂.₂ on 4H-SiC", "family": "amorphous insulators on GaN and silicon carbide", "design": {"channel": "4H-SiC", "host": "Nb", "guest": "Al", "share": 0.3, "nitrogen": 0}, "what": "one periodic stack of amorphous Nb₀.₇Al₀.₃O₂.₂ and 4H-SiC(0001), with two interfaces", "formula": "Al9Nb21C120H24O78Si120", "method": "Quenched from the melt with the learned potential PET-MAD, and partly relaxed in r²SCAN with the channel's inner planes held. The barriers use this stack's line-up, HSE06 edges for the channel, and dielectric-dependent PBE0 edges for the vibrating glass. The channel is two mirrored halves, whose backs are capped with hydrogen and face each other across a gap.", "check_against_measurements": {"summary": "Barriers for holes were compared with 18 photoemission values from three groups, mostly of simple oxides on GaN. A change of insulator within one group's values was 0.63 eV off, against 1.03 eV for predicting no change, but among the metal oxides alone it was hardly better than predicting no change. Barriers for electrons failed the same check (1.6 eV off, no better than no change), and oxynitrides, the interface's own dipole and the other properties are unchecked.", "properties": {"barrier for holes": {"bar": "missed, with an error in a change of 0.63 eV, where 0.5 was allowed and predicting no change gives 1.03", "least_change_taken_as_resolved": "0.65 eV"}}, "failed": {"barrier for electrons": "an error in a change of 1.63 eV, against a bar of 0.50 and 1.60 for predicting no change"}}, "known_limit": "Against 12 measured cases on GaN and SiC, ten of this method's conduction edges were within about 0.8 eV, as often high as low. MgO's was about 3 eV too low, and that of an oxide of Al and Ti 1.5 eV too high. So a change in the barrier for electrons between insulators was no better than predicting none.", "caveats": ["By our own rule, a cell is partly crystallised if its cations' strongest Bragg peak is over half a perfect crystal's. Glassy ones have 0.15 to 0.4 of it, and some lie between.", "The hybrid's gaps of these glasses can miss those of real films by about 2 eV either way. Silica's is 9.9 eV against a measured 8.9 (Afanas'ev and Stesmans, 2000), and MgO's barriers on GaN are 2.3 eV for holes and 0.1 for electrons, against a measured 1.2 and 2.8 (Supardan and colleagues, 2019)."], "quench_ps": 13.8, "partly_crystallised": false, "strongest_bragg_peak_of_the_cations": 0.264, "barriers_ev": {"electrons": 0.081, "holes": 2.579}, "r2scan_gap_at_one_k_point_ev": 1.965, "largest_force_left_ev_angstrom": 0.856, "structure_from_learned_potential": {"lattice_angstrom": [[9.228, 5.328, 0.0], [-9.228, 5.328, 0.0], [0.0, 0.0, 48.538]], "sites_fractional": [["Si", 0.0004, 0.501, 0.5641], ["Si", 0.1701, 0.8392, 0.565], ["Si", 0.0033, 0.0043, 0.5648], ["Si", 0.1642, 0.332, 0.5648], ["Si", 0.3328, 0.668, 0.5633], ["Si", 0.3338, 0.1687, 0.5634], ["Si", 0.5007, 0.5008, 0.5642], ["Si", 0.6643, 0.8327, 0.5642], ["Si", 0.4981, 0.0028, 0.5644], ["Si", 0.6637, 0.3358, 0.5649], ["Si", 0.8309, 0.6718, 0.5656], ["Si", 0.8352, 0.171, 0.565], ["C", 0.1661, 0.6694, 0.5519], ["C", 0.3338, 0.0028, 0.5507], ["C", 0.1676, 0.1692, 0.551], ["C", 0.3321, 0.4999, 0.5521], ["C", 0.4994, 0.8359, 0.5517], ["C", 0.4992, 0.3348, 0.5508], ["C", 0.6656, 0.6679, 0.551], ["C", 0.8333, 0.0018, 0.5527], ["C", 0.6673, 0.1691, 0.5525], ["C", 0.8332, 0.5036, 0.553], ["C", 0.0004, 0.8352, 0.5526], ["C", 0.0004, 0.335, 0.5511], ["Si", 0.1664, 0.6672, 0.5128], ["Si", 0.3333, 0.0005, 0.5124], ["Si", 0.1668, 0.1671, 0.5125], ["Si", 0.3329, 0.4995, 0.5129], ["Si", 0.4999, 0.8339, 0.5127], ["Si", 0.4998, 0.3335, 0.5125], ["Si", 0.6666, 0.6667, 0.5126], ["Si", 0.8334, 0.0004, 0.5132], ["Si", 0.6668, 0.1672, 0.5131], ["Si", 0.8331, 0.5008, 0.5133], ["Si", 1.0, 0.8336, 0.5132], ["Si", 0.0001, 0.3334, 0.5126], ["C", 0.1667, 0.5, 0.4999], ["C", 0.3333, 0.8333, 0.4999], ["C", 0.1667, 1.0, 0.4999], ["C", 0.3333, 0.3333, 0.4999], ["C", 0.5, 0.6667, 0.4999], ["C", 0.5, 0.1667, 0.4999], ["C", 0.6667, 0.5, 0.4999], ["C", 0.8333, 0.8333, 0.4999], ["C", 0.6667, 1.0, 0.4999], ["C", 0.8333, 0.3333, 0.4999], ["C", 0.0, 0.6667, 0.4999], ["C", 0.0, 0.1667, 0.4999], ["Si", 0.1667, 0.5, 0.4608], ["Si", 0.3333, 0.8333, 0.4608], ["Si", 0.1667, 1.0, 0.4608], ["Si", 0.3333, 0.3333, 0.4608], ["Si", 0.5, 0.6667, 0.4608], ["Si", 0.5, 0.1667, 0.4608], ["Si", 0.6667, 0.5, 0.4608], ["Si", 0.8333, 0.8333, 0.4608], ["Si", 0.6667, 1.0, 0.4608], ["Si", 0.8333, 0.3333, 0.4608], ["Si", 0.0, 0.6667, 0.4608], ["Si", 0.0, 0.1667, 0.4608], ["C", 0.1667, 0.6667, 0.4479], ["C", 0.3333, 0.0, 0.4479], ["C", 0.1667, 0.1667, 0.4479], ["C", 0.3333, 0.5, 0.4479], ["C", 0.5, 0.8333, 0.4479], ["C", 0.5, 0.3333, 0.4479], ["C", 0.6667, 0.6667, 0.4479], ["C", 0.8333, 0.0, 0.4479], ["C", 0.6667, 0.1667, 0.4479], ["C", 0.8333, 0.5, 0.4479], ["C", 0.0, 0.8333, 0.4479], ["C", 0.0, 0.3333, 0.4479], ["Si", 0.1667, 0.6667, 0.409], ["Si", 0.3333, 0.0, 0.409], ["Si", 0.1667, 0.1667, 0.409], ["Si", 0.3333, 0.5, 0.409], ["Si", 0.5, 0.8333, 0.409], ["Si", 0.5, 0.3333, 0.409], ["Si", 0.6667, 0.6667, 0.409], ["Si", 0.8333, 0.0, 0.409], ["Si", 0.6667, 0.1667, 0.409], ["Si", 0.8333, 0.5, 0.409], ["Si", 0.0, 0.8333, 0.409], ["Si", 0.0, 0.3333, 0.409], ["C", 1.0, 0.5, 0.3961], ["C", 0.1667, 0.8333, 0.3961], ["C", 0.0, 0.0, 0.3961], ["C", 0.1667, 0.3333, 0.3961], ["C", 0.3333, 0.6667, 0.3961], ["C", 0.3333, 0.1667, 0.3961], ["C", 0.5, 0.5, 0.3961], ["C", 0.6667, 0.8333, 0.3961], ["C", 0.5, 1.0, 0.3961], ["C", 0.6667, 0.3333, 0.3961], ["C", 0.8333, 0.6667, 0.3961], ["C", 0.8333, 0.1667, 0.3961], ["Si", 1.0, 0.5, 0.3571], ["Si", 0.1667, 0.8333, 0.3571], ["Si", 0.0, 0.0, 0.3571], ["Si", 0.1667, 0.3333, 0.3571], ["Si", 0.3333, 0.6667, 0.3571], ["Si", 0.3333, 0.1667, 0.3571], ["Si", 0.5, 0.5, 0.3571], ["Si", 0.6667, 0.8333, 0.3571], ["Si", 0.5, 1.0, 0.3571], ["Si", 0.6667, 0.3333, 0.3571], ["Si", 0.8333, 0.6667, 0.3571], ["Si", 0.8333, 0.1667, 0.3571], ["C", 0.1667, 0.6667, 0.3441], ["C", 0.3333, 0.0, 0.3441], ["C", 0.1667, 0.1667, 0.3441], ["C", 0.3333, 0.5, 0.3441], ["C", 0.5, 0.8333, 0.3441], ["C", 0.5, 0.3333, 0.3441], ["C", 0.6667, 0.6667, 0.3441], ["C", 0.8333, 0.0, 0.3441], ["C", 0.6667, 0.1667, 0.3441], ["C", 0.8333, 0.5, 0.3441], ["C", 0.0, 0.8333, 0.3441], ["C", 0.0, 0.3333, 0.3441], ["H", 0.1667, 0.6667, 0.3221], ["H", 0.3333, 0.0, 0.3221], ["H", 0.1667, 0.1667, 0.3221], ["H", 0.3333, 0.5, 0.3221], ["H", 0.5, 0.8333, 0.3221], ["H", 0.5, 0.3333, 0.3221], ["H", 0.6667, 0.6667, 0.3221], ["H", 0.8333, 0.0, 0.3221], ["H", 0.6667, 0.1667, 0.3221], ["H", 0.8333, 0.5, 0.3221], ["H", 0.0, 0.8333, 0.3221], ["H", 0.0, 0.3333, 0.3221], ["Si", 0.0002, 0.502, 0.0002], ["Si", 0.162, 0.8382, 0.9975], ["Si", 0.0034, 0.0095, 0.0012], ["Si", 0.1678, 0.3387, 0.0004], ["Si", 0.3306, 0.6679, 0.9996], ["Si", 0.342, 0.1742, 0.9982], ["Si", 0.5023, 0.5047, 0.0009], ["Si", 0.6696, 0.8391, 0.999], ["Si", 0.5003, 0.0066, 0.9977], ["Si", 0.6726, 0.339, 0.0015], ["Si", 0.8339, 0.6703, 0.9998], ["Si", 0.8344, 0.1697, 0.0006], ["C", 0.1656, 0.6714, 0.012], ["C", 0.3321, 0.0022, 0.0115], ["C", 0.1737, 0.1739, 0.0123], ["C", 0.3347, 0.5042, 0.0132], ["C", 0.5, 0.837, 0.0108], ["C", 0.5047, 0.3389, 0.0133], ["C", 0.668, 0.6721, 0.0127], ["C", 0.8336, 0.0038, 0.0135], ["C", 0.6674, 0.1687, 0.0133], ["C", 0.8367, 0.5051, 0.0135], ["C", 0.9995, 0.8389, 0.0128], ["C", 0.0006, 0.3359, 0.0136], ["Si", 0.1665, 0.6679, 0.0513], ["Si", 0.3328, 0.0001, 0.0508], ["Si", 0.1685, 0.1679, 0.0515], ["Si", 0.3334, 0.5007, 0.0519], ["Si", 0.4999, 0.8343, 0.0509], ["Si", 0.5005, 0.3339, 0.0519], ["Si", 0.6671, 0.668, 0.0517], ["Si", 0.833, 0.0003, 0.052], ["Si", 0.6664, 0.1665, 0.0518], ["Si", 0.8341, 0.5009, 0.0521], ["Si", 0.0002, 0.8343, 0.0516], ["Si", 0.9999, 0.3337, 0.0521], ["C", 0.1667, 0.5, 0.0647], ["C", 0.3333, 0.8333, 0.0647], ["C", 0.1667, 1.0, 0.0647], ["C", 0.3333, 0.3333, 0.0647], ["C", 0.5, 0.6667, 0.0647], ["C", 0.5, 0.1667, 0.0647], ["C", 0.6667, 0.5, 0.0647], ["C", 0.8333, 0.8333, 0.0647], ["C", 0.6667, 1.0, 0.0647], ["C", 0.8333, 0.3333, 0.0647], ["C", 0.0, 0.6667, 0.0647], ["C", 0.0, 0.1667, 0.0647], ["Si", 0.1667, 0.5, 0.1037], ["Si", 0.3333, 0.8333, 0.1037], ["Si", 0.1667, 1.0, 0.1037], ["Si", 0.3333, 0.3333, 0.1037], ["Si", 0.5, 0.6667, 0.1037], ["Si", 0.5, 0.1667, 0.1037], ["Si", 0.6667, 0.5, 0.1037], ["Si", 0.8333, 0.8333, 0.1037], ["Si", 0.6667, 1.0, 0.1037], ["Si", 0.8333, 0.3333, 0.1037], ["Si", 0.0, 0.6667, 0.1037], ["Si", 0.0, 0.1667, 0.1037], ["C", 0.1667, 0.6667, 0.1167], ["C", 0.3333, 0.0, 0.1167], ["C", 0.1667, 0.1667, 0.1167], ["C", 0.3333, 0.5, 0.1167], ["C", 0.5, 0.8333, 0.1167], ["C", 0.5, 0.3333, 0.1167], ["C", 0.6667, 0.6667, 0.1167], ["C", 0.8333, 0.0, 0.1167], ["C", 0.6667, 0.1667, 0.1167], ["C", 0.8333, 0.5, 0.1167], ["C", 0.0, 0.8333, 0.1167], ["C", 0.0, 0.3333, 0.1167], ["Si", 0.1667, 0.6667, 0.1556], ["Si", 0.3333, 0.0, 0.1556], ["Si", 0.1667, 0.1667, 0.1556], ["Si", 0.3333, 0.5, 0.1556], ["Si", 0.5, 0.8333, 0.1556], ["Si", 0.5, 0.3333, 0.1556], ["Si", 0.6667, 0.6667, 0.1556], ["Si", 0.8333, 0.0, 0.1556], ["Si", 0.6667, 0.1667, 0.1556], ["Si", 0.8333, 0.5, 0.1556], ["Si", 0.0, 0.8333, 0.1556], ["Si", 0.0, 0.3333, 0.1556], ["C", 1.0, 0.5, 0.1685], ["C", 0.1667, 0.8333, 0.1685], ["C", 0.0, 0.0, 0.1685], ["C", 0.1667, 0.3333, 0.1685], ["C", 0.3333, 0.6667, 0.1685], ["C", 0.3333, 0.1667, 0.1685], ["C", 0.5, 0.5, 0.1685], ["C", 0.6667, 0.8333, 0.1685], ["C", 0.5, 1.0, 0.1685], ["C", 0.6667, 0.3333, 0.1685], ["C", 0.8333, 0.6667, 0.1685], ["C", 0.8333, 0.1667, 0.1685], ["Si", 1.0, 0.5, 0.2075], ["Si", 0.1667, 0.8333, 0.2075], ["Si", 0.0, 0.0, 0.2075], ["Si", 0.1667, 0.3333, 0.2075], ["Si", 0.3333, 0.6667, 0.2075], ["Si", 0.3333, 0.1667, 0.2075], ["Si", 0.5, 0.5, 0.2075], ["Si", 0.6667, 0.8333, 0.2075], ["Si", 0.5, 1.0, 0.2075], ["Si", 0.6667, 0.3333, 0.2075], ["Si", 0.8333, 0.6667, 0.2075], ["Si", 0.8333, 0.1667, 0.2075], ["C", 0.1667, 0.6667, 0.2205], ["C", 0.3333, 0.0, 0.2205], ["C", 0.1667, 0.1667, 0.2205], ["C", 0.3333, 0.5, 0.2205], ["C", 0.5, 0.8333, 0.2205], ["C", 0.5, 0.3333, 0.2205], ["C", 0.6667, 0.6667, 0.2205], ["C", 0.8333, 0.0, 0.2205], ["C", 0.6667, 0.1667, 0.2205], ["C", 0.8333, 0.5, 0.2205], ["C", 0.0, 0.8333, 0.2205], ["C", 0.0, 0.3333, 0.2205], ["H", 0.1667, 0.6667, 0.2425], ["H", 0.3333, 0.0, 0.2425], ["H", 0.1667, 0.1667, 0.2425], ["H", 0.3333, 0.5, 0.2425], ["H", 0.5, 0.8333, 0.2425], ["H", 0.5, 0.3333, 0.2425], ["H", 0.6667, 0.6667, 0.2425], ["H", 0.8333, 0.0, 0.2425], ["H", 0.6667, 0.1667, 0.2425], ["H", 0.8333, 0.5, 0.2425], ["H", 0.0, 0.8333, 0.2425], ["H", 0.0, 0.3333, 0.2425], ["O", 0.8991, 0.985, 0.7008], ["O", 0.3065, 0.6448, 0.966], ["O", 0.9748, 0.9077, 0.7528], ["Nb", 0.3285, 0.6593, 0.6351], ["O", 0.1432, 0.8912, 0.8063], ["O", 0.8167, 0.6883, 0.5991], ["O", 0.8479, 0.3537, 0.6465], ["O", 0.0022, 0.0352, 0.9678], ["O", 0.8645, 0.4357, 0.8166], ["O", 0.6114, 0.1638, 0.7135], ["O", 0.7333, 0.4372, 0.7465], ["Nb", 0.2875, 0.2807, 0.7538], ["O", 0.3319, 0.3159, 0.6391], ["O", 0.002, 0.447, 0.7643], ["Nb", 0.6481, 0.4715, 0.7199], ["O", 0.2521, 0.667, 0.9134], ["Al", 0.8576, 0.0227, 0.668], ["Nb", 0.1068, 0.2246, 0.837], ["O", 0.3351, 0.1701, 0.5976], ["O", 0.501, 0.1116, 0.8719], ["O", 0.3336, 0.8328, 0.6463], ["O", 0.4862, 0.1715, 0.6414], ["Nb", 0.661, 0.0714, 0.7407], ["O", 0.0792, 0.0412, 0.8427], ["Nb", 0.6908, 0.7101, 0.6256], ["Nb", 0.3421, 0.9886, 0.6251], ["O", 0.3825, 0.6929, 0.7677], ["O", 0.6714, 0.436, 0.8641], ["O", 0.5978, 0.5903, 0.912], ["Nb", 0.621, 0.2679, 0.8882], ["O", 0.9915, 0.4826, 0.9661], ["O", 0.5597, 0.9919, 0.7738], ["Nb", 0.753, 0.2615, 0.6832], ["O", 0.1956, 0.8689, 0.8682], ["O", 0.5118, 0.7265, 0.8133], ["Nb", 0.4685, 0.4484, 0.9302], ["O", 0.1753, 0.557, 0.8022], ["O", 0.6461, 0.5257, 0.6429], ["Nb", 0.8026, 0.8662, 0.7318], ["O", 0.993, 0.6819, 0.9144], ["Al", 0.9749, 0.7677, 0.9442], ["O", 0.2915, 0.4045, 0.8336], ["Nb", 0.8494, 0.9845, 0.9419], ["O", 0.9937, 0.2534, 0.8115], ["O", 0.9297, 0.7045, 0.8453], ["O", 0.5071, 0.0311, 0.9646], ["Nb", 0.861, 0.5079, 0.8505], ["O", 0.1802, 0.1545, 0.7863], ["O", 0.1627, 0.5552, 0.725], ["O", 0.3302, 0.6657, 0.5973], ["O", 0.29, 0.4375, 0.9192], ["O", 0.8514, 0.1941, 0.5987], ["Al", 0.838, 0.3225, 0.9483], ["O", 0.8343, 0.6658, 0.9667], ["O", 0.8505, 0.0905, 0.9114], ["Nb", 0.3512, 0.5496, 0.8059], ["O", 0.648, 0.9176, 0.7214], ["O", 0.1907, 0.0203, 0.6414], ["O", 0.9877, 0.3773, 0.9219], ["O", 0.0245, 0.0234, 0.598], ["Nb", 0.1818, 0.4991, 0.9403], ["Al", 0.0111, 0.3534, 0.7338], ["Nb", 0.1473, 0.9681, 0.7715], ["O", 0.1657, 0.3563, 0.967], ["O", 0.0058, 0.4886, 0.5979], ["O", 0.8027, 0.8612, 0.6483], ["O", 0.8153, 0.3112, 0.8743], ["O", 0.0471, 0.2603, 0.8695], ["O", 0.2924, 0.1047, 0.7463], ["O", 0.1752, 0.8048, 0.7551], ["Al", 0.5279, 0.1902, 0.9487], ["O", 0.1346, 0.8325, 0.9642], ["Al", 0.0894, 0.8802, 0.8409], ["O", 0.4984, 0.6704, 0.6442], ["Al", 0.5547, 0.8281, 0.7816], ["O", 0.7075, 0.8394, 0.7666], ["O", 0.5041, 0.5092, 0.9673], ["Nb", 0.5181, 0.353, 0.6255], ["O", 0.6886, 0.8596, 0.965], ["O", 0.855, 0.1822, 0.7468], ["O", 0.3765, 0.1952, 0.9653], ["O", 0.6543, 0.8177, 0.5977], ["Al", 0.9893, 0.4058, 0.7993], ["Nb", 0.9778, 0.3441, 0.6241], ["O", 0.3838, 0.4438, 0.7796], ["O", 0.8387, 0.1733, 0.9664], ["Nb", 0.1369, 0.7079, 0.8908], ["O", 0.6458, 0.3404, 0.5981], ["O", 0.7367, 0.0896, 0.6693], ["O", 0.4484, 0.3844, 0.7285], ["O", 0.6876, 0.2267, 0.924], ["O", 0.9206, 0.3392, 0.7019], ["O", 0.0508, 0.5548, 0.8662], ["O", 0.1607, 0.4893, 0.644], ["O", 0.6864, 0.3355, 0.9675], ["O", 0.1496, 0.3168, 0.5987], ["O", 0.1427, 0.2951, 0.7372], ["Nb", 0.1527, 0.158, 0.6259], ["Nb", 0.1894, 0.6408, 0.7579], ["O", 0.9101, 0.8707, 0.9259], ["O", 0.4941, 0.2866, 0.9183], ["O", 0.0028, 0.169, 0.6465], ["O", 0.1938, 0.8589, 0.5982], ["O", 0.4826, 0.0028, 0.598], ["Al", 0.9211, 0.2557, 0.8934], ["O", 0.731, 0.6811, 0.7177], ["O", 0.5088, 0.4995, 0.5978], ["O", 0.6859, 0.403, 0.6867]]}, "structure_after_r2scan": {"lattice_angstrom": [[9.228, 5.328, 0.0], [-9.228, 5.328, 0.0], [0.0, 0.0, 48.538]], "sites_fractional": [["Si", 0.9992, 0.4976, 0.5644], ["Si", 0.1691, 0.8358, 0.5648], ["Si", 0.0026, 0.0008, 0.5646], ["Si", 0.1635, 0.3289, 0.5648], ["Si", 0.3325, 0.6651, 0.5635], ["Si", 0.333, 0.1655, 0.5633], ["Si", 0.5008, 0.4982, 0.5644], ["Si", 0.664, 0.8292, 0.5644], ["Si", 0.4977, 0.9996, 0.5644], ["Si", 0.663, 0.3321, 0.5648], ["Si", 0.831, 0.6676, 0.5651], ["Si", 0.8342, 0.1672, 0.5648], ["C", 0.1654, 0.6661, 0.5522], ["C", 0.3333, 0.0001, 0.5508], ["C", 0.1671, 0.1666, 0.5511], ["C", 0.332, 0.4974, 0.5524], ["C", 0.4992, 0.833, 0.5519], ["C", 0.4986, 0.3322, 0.551], ["C", 0.6654, 0.665, 0.551], ["C", 0.8326, 0.9987, 0.5527], ["C", 0.6666, 0.1661, 0.5524], ["C", 0.8326, 0.5, 0.5528], ["C", 1.0, 0.8323, 0.5524], ["C", 0.9999, 0.3325, 0.5512], ["Si", 0.1662, 0.6666, 0.5129], ["Si", 0.3332, 0.0001, 0.5124], ["Si", 0.1668, 0.1668, 0.5125], ["Si", 0.3329, 0.499, 0.5129], ["Si", 0.4999, 0.8334, 0.5128], ["Si", 0.4997, 0.3331, 0.5125], ["Si", 0.6665, 0.6662, 0.5126], ["Si", 0.8332, 0.9997, 0.5132], ["Si", 0.6666, 0.1666, 0.513], ["Si", 0.8331, 0.5001, 0.5132], ["Si", 1.0, 0.833, 0.5131], ["Si", 0.0, 0.3331, 0.5126], ["C", 0.1667, 0.5, 0.4999], ["C", 0.3333, 0.8333, 0.4999], ["C", 0.1667, 1.0, 0.4999], ["C", 0.3333, 0.3333, 0.4999], ["C", 0.5, 0.6667, 0.4999], ["C", 0.5, 0.1667, 0.4999], ["C", 0.6667, 0.5, 0.4999], ["C", 0.8333, 0.8333, 0.4999], ["C", 0.6667, 1.0, 0.4999], ["C", 0.8333, 0.3333, 0.4999], ["C", 0.0, 0.6667, 0.4999], ["C", 0.0, 0.1667, 0.4999], ["Si", 0.1667, 0.5, 0.4608], ["Si", 0.3333, 0.8333, 0.4608], ["Si", 0.1667, 1.0, 0.4608], ["Si", 0.3333, 0.3333, 0.4608], ["Si", 0.5, 0.6667, 0.4608], ["Si", 0.5, 0.1667, 0.4608], ["Si", 0.6667, 0.5, 0.4608], ["Si", 0.8333, 0.8333, 0.4608], ["Si", 0.6667, 1.0, 0.4608], ["Si", 0.8333, 0.3333, 0.4608], ["Si", 0.0, 0.6667, 0.4608], ["Si", 0.0, 0.1667, 0.4608], ["C", 0.1667, 0.6667, 0.4479], ["C", 0.3333, 0.0, 0.4479], ["C", 0.1667, 0.1667, 0.4479], ["C", 0.3333, 0.5, 0.4479], ["C", 0.5, 0.8333, 0.4479], ["C", 0.5, 0.3333, 0.4479], ["C", 0.6667, 0.6667, 0.4479], ["C", 0.8333, 0.0, 0.4479], ["C", 0.6667, 0.1667, 0.4479], ["C", 0.8333, 0.5, 0.4479], ["C", 0.0, 0.8333, 0.4479], ["C", 0.0, 0.3333, 0.4479], ["Si", 0.1667, 0.6667, 0.409], ["Si", 0.3333, 0.0, 0.409], ["Si", 0.1667, 0.1667, 0.409], ["Si", 0.3333, 0.5, 0.409], ["Si", 0.5, 0.8333, 0.409], ["Si", 0.5, 0.3333, 0.409], ["Si", 0.6667, 0.6667, 0.409], ["Si", 0.8333, 0.0, 0.409], ["Si", 0.6667, 0.1667, 0.409], ["Si", 0.8333, 0.5, 0.409], ["Si", 0.0, 0.8333, 0.409], ["Si", 0.0, 0.3333, 0.409], ["C", 1.0, 0.5, 0.3961], ["C", 0.1667, 0.8333, 0.3961], ["C", 0.0, 0.0, 0.3961], ["C", 0.1667, 0.3333, 0.3961], ["C", 0.3333, 0.6667, 0.3961], ["C", 0.3333, 0.1667, 0.3961], ["C", 0.5, 0.5, 0.3961], ["C", 0.6667, 0.8333, 0.3961], ["C", 0.5, 1.0, 0.3961], ["C", 0.6667, 0.3333, 0.3961], ["C", 0.8333, 0.6667, 0.3961], ["C", 0.8333, 0.1667, 0.3961], ["Si", 1.0, 0.5, 0.3571], ["Si", 0.1667, 0.8333, 0.3571], ["Si", 0.0, 0.0, 0.3571], ["Si", 0.1667, 0.3333, 0.3571], ["Si", 0.3333, 0.6667, 0.3571], ["Si", 0.3333, 0.1667, 0.3571], ["Si", 0.5, 0.5, 0.3571], ["Si", 0.6667, 0.8333, 0.3571], ["Si", 0.5, 1.0, 0.3571], ["Si", 0.6667, 0.3333, 0.3571], ["Si", 0.8333, 0.6667, 0.3571], ["Si", 0.8333, 0.1667, 0.3571], ["C", 0.1667, 0.6667, 0.3441], ["C", 0.3333, 0.0, 0.3441], ["C", 0.1667, 0.1667, 0.3441], ["C", 0.3333, 0.5, 0.3441], ["C", 0.5, 0.8333, 0.3441], ["C", 0.5, 0.3333, 0.3441], ["C", 0.6667, 0.6667, 0.3441], ["C", 0.8333, 0.0, 0.3441], ["C", 0.6667, 0.1667, 0.3441], ["C", 0.8333, 0.5, 0.3441], ["C", 0.0, 0.8333, 0.3441], ["C", 0.0, 0.3333, 0.3441], ["H", 0.1667, 0.6667, 0.3221], ["H", 0.3333, 0.0, 0.3221], ["H", 0.1667, 0.1667, 0.3221], ["H", 0.3333, 0.5, 0.3221], ["H", 0.5, 0.8333, 0.3221], ["H", 0.5, 0.3333, 0.3221], ["H", 0.6667, 0.6667, 0.3221], ["H", 0.8333, 0.0, 0.3221], ["H", 0.6667, 0.1667, 0.3221], ["H", 0.8333, 0.5, 0.3221], ["H", 0.0, 0.8333, 0.3221], ["H", 0.0, 0.3333, 0.3221], ["Si", 0.9997, 0.4984, 0.0002], ["Si", 0.1609, 0.835, 0.9976], ["Si", 0.0015, 0.0049, 0.0012], ["Si", 0.1663, 0.3335, 0.0013], ["Si", 0.3287, 0.6626, 0.9995], ["Si", 0.341, 0.172, 0.9998], ["Si", 0.5008, 0.4995, 0.0004], ["Si", 0.668, 0.8341, 0.9996], ["Si", 0.4989, 0.9996, 0.9989], ["Si", 0.6702, 0.3333, 0.0016], ["Si", 0.8334, 0.6655, 0.9996], ["Si", 0.8328, 0.1656, 0.0009], ["C", 0.1652, 0.6686, 0.0118], ["C", 0.3314, 0.9994, 0.0116], ["C", 0.1715, 0.1692, 0.0127], ["C", 0.3342, 0.5002, 0.0132], ["C", 0.4982, 0.8313, 0.0112], ["C", 0.5043, 0.3362, 0.0136], ["C", 0.6666, 0.667, 0.0122], ["C", 0.8325, 1.0, 0.0136], ["C", 0.6657, 0.1643, 0.0136], ["C", 0.8352, 0.5005, 0.0133], ["C", 0.9983, 0.8353, 0.0128], ["C", 0.9997, 0.3326, 0.0137], ["Si", 0.1662, 0.6673, 0.0512], ["Si", 0.3324, 0.9995, 0.0511], ["Si", 0.168, 0.167, 0.0519], ["Si", 0.3335, 0.5002, 0.0519], ["Si", 0.4994, 0.8328, 0.0512], ["Si", 0.5008, 0.3337, 0.0521], ["Si", 0.6667, 0.6669, 0.0515], ["Si", 0.8327, 0.9997, 0.0521], ["Si", 0.6663, 0.1658, 0.052], ["Si", 0.8339, 0.5001, 0.052], ["Si", 0.9998, 0.8336, 0.0516], ["Si", 0.9997, 0.3332, 0.0522], ["C", 0.1667, 0.5, 0.0647], ["C", 0.3333, 0.8333, 0.0647], ["C", 0.1667, 1.0, 0.0647], ["C", 0.3333, 0.3333, 0.0647], ["C", 0.5, 0.6667, 0.0647], ["C", 0.5, 0.1667, 0.0647], ["C", 0.6667, 0.5, 0.0647], ["C", 0.8333, 0.8333, 0.0647], ["C", 0.6667, 1.0, 0.0647], ["C", 0.8333, 0.3333, 0.0647], ["C", 0.0, 0.6667, 0.0647], ["C", 0.0, 0.1667, 0.0647], ["Si", 0.1667, 0.5, 0.1037], ["Si", 0.3333, 0.8333, 0.1037], ["Si", 0.1667, 1.0, 0.1037], ["Si", 0.3333, 0.3333, 0.1037], ["Si", 0.5, 0.6667, 0.1037], ["Si", 0.5, 0.1667, 0.1037], ["Si", 0.6667, 0.5, 0.1037], ["Si", 0.8333, 0.8333, 0.1037], ["Si", 0.6667, 1.0, 0.1037], ["Si", 0.8333, 0.3333, 0.1037], ["Si", 0.0, 0.6667, 0.1037], ["Si", 0.0, 0.1667, 0.1037], ["C", 0.1667, 0.6667, 0.1167], ["C", 0.3333, 0.0, 0.1167], ["C", 0.1667, 0.1667, 0.1167], ["C", 0.3333, 0.5, 0.1167], ["C", 0.5, 0.8333, 0.1167], ["C", 0.5, 0.3333, 0.1167], ["C", 0.6667, 0.6667, 0.1167], ["C", 0.8333, 0.0, 0.1167], ["C", 0.6667, 0.1667, 0.1167], ["C", 0.8333, 0.5, 0.1167], ["C", 0.0, 0.8333, 0.1167], ["C", 0.0, 0.3333, 0.1167], ["Si", 0.1667, 0.6667, 0.1556], ["Si", 0.3333, 0.0, 0.1556], ["Si", 0.1667, 0.1667, 0.1556], ["Si", 0.3333, 0.5, 0.1556], ["Si", 0.5, 0.8333, 0.1556], ["Si", 0.5, 0.3333, 0.1556], ["Si", 0.6667, 0.6667, 0.1556], ["Si", 0.8333, 0.0, 0.1556], ["Si", 0.6667, 0.1667, 0.1556], ["Si", 0.8333, 0.5, 0.1556], ["Si", 0.0, 0.8333, 0.1556], ["Si", 0.0, 0.3333, 0.1556], ["C", 1.0, 0.5, 0.1685], ["C", 0.1667, 0.8333, 0.1685], ["C", 0.0, 0.0, 0.1685], ["C", 0.1667, 0.3333, 0.1685], ["C", 0.3333, 0.6667, 0.1685], ["C", 0.3333, 0.1667, 0.1685], ["C", 0.5, 0.5, 0.1685], ["C", 0.6667, 0.8333, 0.1685], ["C", 0.5, 1.0, 0.1685], ["C", 0.6667, 0.3333, 0.1685], ["C", 0.8333, 0.6667, 0.1685], ["C", 0.8333, 0.1667, 0.1685], ["Si", 1.0, 0.5, 0.2075], ["Si", 0.1667, 0.8333, 0.2075], ["Si", 0.0, 0.0, 0.2075], ["Si", 0.1667, 0.3333, 0.2075], ["Si", 0.3333, 0.6667, 0.2075], ["Si", 0.3333, 0.1667, 0.2075], ["Si", 0.5, 0.5, 0.2075], ["Si", 0.6667, 0.8333, 0.2075], ["Si", 0.5, 1.0, 0.2075], ["Si", 0.6667, 0.3333, 0.2075], ["Si", 0.8333, 0.6667, 0.2075], ["Si", 0.8333, 0.1667, 0.2075], ["C", 0.1667, 0.6667, 0.2205], ["C", 0.3333, 0.0, 0.2205], ["C", 0.1667, 0.1667, 0.2205], ["C", 0.3333, 0.5, 0.2205], ["C", 0.5, 0.8333, 0.2205], ["C", 0.5, 0.3333, 0.2205], ["C", 0.6667, 0.6667, 0.2205], ["C", 0.8333, 0.0, 0.2205], ["C", 0.6667, 0.1667, 0.2205], ["C", 0.8333, 0.5, 0.2205], ["C", 0.0, 0.8333, 0.2205], ["C", 0.0, 0.3333, 0.2205], ["H", 0.1667, 0.6667, 0.2425], ["H", 0.3333, 0.0, 0.2425], ["H", 0.1667, 0.1667, 0.2425], ["H", 0.3333, 0.5, 0.2425], ["H", 0.5, 0.8333, 0.2425], ["H", 0.5, 0.3333, 0.2425], ["H", 0.6667, 0.6667, 0.2425], ["H", 0.8333, 0.0, 0.2425], ["H", 0.6667, 0.1667, 0.2425], ["H", 0.8333, 0.5, 0.2425], ["H", 0.0, 0.8333, 0.2425], ["H", 0.0, 0.3333, 0.2425], ["O", 0.9033, 0.9556, 0.699], ["O", 0.3032, 0.6324, 0.9658], ["O", 0.9793, 0.8516, 0.7493], ["Nb", 0.3296, 0.6513, 0.6353], ["O", 0.141, 0.8486, 0.8057], ["O", 0.817, 0.6768, 0.5988], ["O", 0.8559, 0.3277, 0.6489], ["O", 0.0002, 0.0297, 0.9678], ["O", 0.8729, 0.4025, 0.8153], ["O", 0.6333, 0.1361, 0.7178], ["O", 0.7831, 0.4376, 0.7433], ["Nb", 0.2941, 0.2218, 0.7536], ["O", 0.3307, 0.3083, 0.6391], ["O", 0.0119, 0.3828, 0.7647], ["Nb", 0.6655, 0.4418, 0.7197], ["O", 0.2494, 0.6403, 0.9124], ["Al", 0.8604, 0.9998, 0.6668], ["Nb", 0.0987, 0.1908, 0.8429], ["O", 0.3334, 0.1644, 0.5977], ["O", 0.4956, 0.1419, 0.8694], ["O", 0.3328, 0.8253, 0.6465], ["O", 0.4814, 0.1606, 0.6414], ["Nb", 0.6692, 0.0194, 0.7416], ["O", 0.0902, 0.0142, 0.8446], ["Nb", 0.6876, 0.6933, 0.6244], ["Nb", 0.3395, 0.9777, 0.6248], ["O", 0.3897, 0.6324, 0.7677], ["O", 0.6785, 0.4374, 0.8601], ["O", 0.5758, 0.4454, 0.9118], ["Nb", 0.6052, 0.2857, 0.89], ["O", 0.9928, 0.4773, 0.966], ["O", 0.5639, 0.9356, 0.7742], ["Nb", 0.7616, 0.2266, 0.6849], ["O", 0.2114, 0.8422, 0.8668], ["O", 0.5231, 0.6714, 0.8125], ["Nb", 0.4266, 0.3619, 0.9357], ["O", 0.1812, 0.5112, 0.8022], ["O", 0.6445, 0.5102, 0.6435], ["Nb", 0.8111, 0.8298, 0.7292], ["O", 0.0003, 0.6763, 0.9143], ["Al", 0.9768, 0.7608, 0.9439], ["O", 0.2825, 0.3673, 0.8379], ["Nb", 0.8429, 0.9726, 0.9427], ["O", 0.9959, 0.2104, 0.8143], ["O", 0.9431, 0.6797, 0.846], ["O", 0.5019, 0.0104, 0.9656], ["Nb", 0.8613, 0.4782, 0.8491], ["O", 0.1732, 0.0927, 0.783], ["O", 0.1711, 0.4971, 0.7255], ["O", 0.33, 0.661, 0.5976], ["O", 0.2899, 0.4098, 0.9207], ["O", 0.8497, 0.186, 0.5987], ["Al", 0.8381, 0.3186, 0.9488], ["O", 0.8369, 0.6591, 0.9666], ["O", 0.8208, 0.0666, 0.9127], ["Nb", 0.3546, 0.4979, 0.8073], ["O", 0.6449, 0.8705, 0.7196], ["O", 0.1885, 0.0103, 0.6418], ["O", 0.9856, 0.3607, 0.9227], ["O", 0.0243, 0.0166, 0.5979], ["Nb", 0.1821, 0.4829, 0.9407], ["Al", 0.0211, 0.2924, 0.7338], ["Nb", 0.148, 0.9089, 0.7697], ["O", 0.1661, 0.3423, 0.9675], ["O", 0.001, 0.4829, 0.5985], ["O", 0.8052, 0.8406, 0.6472], ["O", 0.8005, 0.3041, 0.8756], ["O", 0.0169, 0.2191, 0.873], ["O", 0.3005, 0.0481, 0.7455], ["O", 0.1818, 0.7455, 0.756], ["Al", 0.5305, 0.1628, 0.948], ["O", 0.1358, 0.8321, 0.9644], ["Al", 0.1, 0.8528, 0.8409], ["O", 0.4978, 0.6592, 0.644], ["Al", 0.5606, 0.7715, 0.7808], ["O", 0.7139, 0.7939, 0.7639], ["O", 0.4955, 0.489, 0.9663], ["Nb", 0.5158, 0.3412, 0.6254], ["O", 0.6838, 0.8487, 0.9655], ["O", 0.8666, 0.1158, 0.7466], ["O", 0.3802, 0.1988, 0.9663], ["O", 0.6542, 0.8096, 0.5979], ["Al", 0.9944, 0.3608, 0.8004], ["Nb", 0.9819, 0.3363, 0.6231], ["O", 0.3697, 0.3761, 0.7827], ["O", 0.8346, 0.1672, 0.9668], ["Nb", 0.1343, 0.682, 0.89], ["O", 0.6445, 0.3318, 0.5981], ["O", 0.7286, 0.0531, 0.6695], ["O", 0.4754, 0.3409, 0.7343], ["O", 0.6916, 0.2318, 0.9235], ["O", 0.9304, 0.2889, 0.7028], ["O", 0.0483, 0.5221, 0.8669], ["O", 0.1627, 0.4804, 0.6438], ["O", 0.6794, 0.3212, 0.9676], ["O", 0.1475, 0.311, 0.5989], ["O", 0.1573, 0.2401, 0.7348], ["Nb", 0.1535, 0.1478, 0.6257], ["Nb", 0.1959, 0.581, 0.7583], ["O", 0.9049, 0.8601, 0.9262], ["O", 0.4357, 0.1893, 0.92], ["O", 0.0029, 0.1526, 0.6468], ["O", 0.1909, 0.8526, 0.5982], ["O", 0.4816, 0.9969, 0.598], ["Al", 0.892, 0.2343, 0.8955], ["O", 0.7323, 0.6464, 0.714], ["O", 0.511, 0.4955, 0.5982], ["O", 0.6854, 0.3601, 0.6867]]}, "definitions": "The barrier for holes is the channel's valence edge less the insulator's, and that for electrons is the insulator's conduction edge less the channel's. By our own rule, the glass's valence edge passes over one filled level for every 20 anions, which in oxides usually puts it 0.2 to 0.7 eV under the highest, and with nitrogen can put it further. Its conduction edge passes over up to as many empty levels that are spread over fewer than ten atoms.", "run_times": ["r²SCAN and HSE06 on the channel's crystal (8 atoms): 8 s on 16 vCPUs (Intel Xeon).", "melt, quench and vibrations of the glass with PET-MAD, 6 runs (96 atoms): 1,932 to 2,363 s each on 4 vCPUs (AMD EPYC).", "r²SCAN relaxation of the glass in the DFT code, 6 runs (96 atoms): 235 to 810 s each on 16 vCPUs (AMD EPYC, Intel Xeon).", "levels of the glass in the DFT code, once with HSE06 and twice with dielectric-dependent PBE0, 6 runs (96 atoms): 204 to 432 s each on 16 vCPUs (AMD EPYC, Intel Xeon).", "melt and quench of the insulator on the channel with PET-MAD, 10 runs (276 atoms): 1,043 to 2,283 s each on 16 vCPUs (AMD EPYC).", "r²SCAN relaxation of the stack in the DFT code, 10 runs (372 atoms): 255 to 457 s each on 16 vCPUs (AMD EPYC, Intel Xeon)."]}